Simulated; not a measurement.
{"formula": "BaPb2Cl6", "space_group": "P-31m", "property": "Bader charges", "method": {"name": "r²SCAN+rVV10, with Bader's analysis of the density", "program": "our DFT code", "known_error": "In our tests on over 100 crystals, our DFT code's and VASP's mean charges of an element differed by 0.01 e in the median, and by about 0.3 e at most, in perchlorates, where our DFT code's match a calculation with all the electrons."}, "notes": ["A Bader charge is not an oxidation state: in a salt it's usually smaller, and in an alloy it also counts how the atoms share the space.", "Our own script averages the atoms' charges, and gives any maximum of the density on a bond between two like atoms of a non-metal or metalloid to those atoms.", "The values leave out spin–orbit coupling.", "The remaining notes are on the crystal's structure and ground state.", "Without spin–orbit coupling, the gap in r²SCAN+rVV10 of a halide of Tl or Pb is typically about 10% too narrow.", "With spin–orbit coupling a gap in r²SCAN+rVV10 is usually too narrow, so it needn't be nearer the real one than the gap without."], "values": {"mean_charges_e": {"Ba": 1.64, "Pb": 1.35, "Cl": -0.72}, "mean_basin_volumes_Å3": {"Ba": 28.4, "Pb": 24.1, "Cl": 36.9}}, "structure": {"cell": {"a": 7.39, "c": 6.478}, "sites": [["Ba", "1a", 0, 0, 0], ["Pb", "2d", "1/3", "2/3", 0.5], ["Cl", "6k", 0.3505, 0, 0.2532]], "relaxed_in": "r²SCAN+rVV10", "starting_structure": "a calculated one from the Alexandria database"}, "ground_state": {"method": "r²SCAN+rVV10", "program": "our DFT code", "energy_above_hull_meV_per_atom": 102, "magnetic_order": "none"}, "notes_on_the_results": {"notes": ["The basins leave out 3% of the cell, where the density is under 0.001 electrons per bohr³."]}, "run_times": {"this_property": ["Our DFT code, r²SCAN+rVV10 single point with Bader charges (9 atoms, 150 k-points): 32 s on 4 vCPUs (Intel Xeon)."]}}